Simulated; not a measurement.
{"formula": "Nb4SiC2S", "space_group": "P-6m2", "property": "orbital make-up of the electronic states", "method": {"name": "r²SCAN, with Löwdin's projections of the states", "program": "our DFT code", "known_error": "In our tests on 61 crystals, our DFT code and VASP agreed within 0.05 eV on a centre and 1 point on a share nine times in ten, but another choice of orbitals often changes a share by 10 to 60% of itself, and typically moves a centre by 0.1 eV, or by 0.3 for an early metal's d and 0.7 for a metal's p."}, "notes": ["Our DFT code projects the states on free atoms' orbitals, made orthogonal by Löwdin's method, and our own script averages over energy, so counts and shares are approximate.", "A shell's centre is the mean energy of the middle 80% of its filled states, over all its element's atoms, and its marks are the means around their 10% and 90% points. Its count includes its share of the bonds, so a formally empty shell has one too.", "Energies are from the Fermi level, and states are counted down to −17 eV. A shell may have gaps between its marks, so its centre is a mean and needn't be a level. Weight in a distant band can pull a mark far out, and the centre too.", "Densities of states are of both spins, and are converged to about 5%, except beside narrow peaks and in dips. Those at the Fermi level are averaged over about 0.1 eV, so beside a steep edge they take in its tail.", "The rest of the states lies in shells that aren't named, such as most elements' outer s, or in no orbital, as between the atoms. Most metals' empty p shells aren't projected on, so their neighbours' counts and shares take in part of that weight."], "structure": {"cell": {"a": 3.287, "c": 11.837}, "sites": [["Nb", "2g", 0, 0, 0.3497], ["Nb", "2h", "1/3", "2/3", 0.1569], ["Si", "1a", 0, 0, 0], ["C", "2i", "2/3", "1/3", 0.2543], ["S", "1d", "1/3", "2/3", 0.5]], "relaxed_in": "r²SCAN", "starting_structure": "a calculated one from the Open Quantum Materials Database"}, "values": {"filled_shells": {"Nb 4d": {"electrons_per_atom": 4.1, "centre_eV": -3.82, "lower_mark_eV": -8.9, "upper_mark_eV": -0.8}, "Si 3p": {"electrons_per_atom": 2.8, "centre_eV": -3.14, "lower_mark_eV": -6.3, "upper_mark_eV": -0.9}, "C 2p": {"electrons_per_atom": 3.2, "centre_eV": -4.82, "lower_mark_eV": -6.2, "upper_mark_eV": -3.3}, "S 3p": {"electrons_per_atom": 4.5, "centre_eV": -5.93, "lower_mark_eV": -7.7, "upper_mark_eV": -3.5}}, "states_at_the_fermi_level_per_eV_per_atom": 0.42, "mean_states_per_eV_per_atom_in_ranges_from_the_fermi_level": {"−1.5 to 0 eV": 0.36, "−0.3 to 0 eV": 0.36, "0 to 0.3 eV": 0.5, "0 to 1.5 eV": 0.59}, "shares_at_the_fermi_level_percent": {"Nb 4d": 79, "Si 3p": 7, "C 2p": 6, "S 3p": 4, "the rest": 5}, "states_at_the_fermi_level_per_eV_per_atom_of_its_element": {"Nb 4d": 0.66, "Si 3p": 0.22, "C 2p": 0.098, "S 3p": 0.13}}, "ground_state": {"method": "r²SCAN", "program": "our DFT code", "energy_above_hull_meV_per_atom": 65, "magnetic_order": "none"}, "notes_on_the_results": {"notes": ["Within 1.5 eV of the Fermi level the density of states, per eV and atom and averaged over about 0.1 eV, is highest (0.84) at +1.35 eV. Within 1.5 eV of the Fermi level it is lowest (0.23) at the lower end of that range."]}, "run_times": {"this_property": ["Our DFT code, r²SCAN single point with density of states (8 atoms, 432 k-points, 3,174-point k-mesh for the density of states): 64 s on 4 vCPUs (Intel Xeon)."]}}